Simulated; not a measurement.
{"formula": "KAgSn2Br6", "space_group": "P1", "property": "refractive index and optical absorption", "method": {"name": "r²SCAN+rVV10 by independent particles, moved to HSE06's gap, without excitons, local fields, phonons or spin–orbit coupling", "program": "dft", "known_error": "In our tests on 54 crystals with direct gaps over 1.2 eV, it missed the refractive index measured below the gap by 3% on average, while Abbe numbers were about a quarter too high, and absorption near the edge was often only half the measured."}, "notes": ["The onsets share the error of HSE06's gap. In our tests on 80 compounds of Cu or Ag, HSE06 missed the measured gap by 0.35 eV on average, and was usually too narrow.", "If this is a halide perovskite, its gap with the coupling is far too narrow: in our tests by 0.5 eV with germanium, and in static cubic cells by 1.1 to 2.1 with tin and 1.5 with lead.", "Coordinates of k are in the reciprocal axes of the conventional cell.", "The remaining notes are on the crystal's structure and ground state.", "r²SCAN+rVV10 puts Cu's and Ag's filled d levels too high, so such a compound's gap is typically 1 to 2 eV too narrow, and can close.", "With spin–orbit coupling a gap in r²SCAN+rVV10 is usually too narrow, so it needn't be nearer the real one than the gap without."], "caution": "Some of these results are doubtful; see the notes after them.", "values": {"refractive_index_at_long_wavelengths": 2.15, "electronic_permittivity": 4.63, "refractive_index_at_589_nm": 2.28, "refractive_index_at_589_nm_by_polarisation": {"at 36° from a": 2.19, "at 48° from b": 2.29, "at 42° from b": 2.36}, "birefringence_at_long_wavelengths": 0.122, "birefringence_at_589_nm": 0.173, "abbe_number": 11, "onset_of_direct_absorption_at_1_per_μm_eV": 3.18, "onset_above_band_gap_eV": 0.0, "onset_of_direct_absorption_at_10_per_μm_eV": 3.54, "direct_absorption_at_589_nm_per_μm": 0, "efficiency_of_an_ideal_solar_cell_0.5_μm_thick_by_direct_absorption_percent": 2.9}, "structure": {"cell": {"a": 6.613, "b": 7.854, "c": 6.913, "alpha": 74.48, "beta": 70.36, "gamma": 71.61}, "sites": [["K", "1a", 0, 0, 0], ["Ag", "1a", 0.4326, 0.5016, 0.6067], ["Sn", "1a", 0.2368, 0.2973, 0.2546], ["Sn", "1a", 0.7521, 0.7703, 0.6563], ["Br", "1a", 0.01, 0.4252, 0.7564], ["Br", "1a", 0.1422, 0.8851, 0.5045], ["Br", "1a", 0.3685, 0.599, 0.9887], ["Br", "1a", 0.6092, 0.2123, 0.3832], ["Br", "1a", 0.4803, 0.1009, 0.951], ["Br", "1a", 0.7552, 0.6712, 0.3072]], "relaxed_in": "r²SCAN+rVV10", "starting_structure": "a calculated one from the Alexandria database"}, "ground_state": {"method": "r²SCAN+rVV10", "program": "dft", "energy_above_hull_meV_per_atom": 52, "magnetic_order": "none"}, "notes_on_the_results": {"notes": ["Every transition is moved up by 0.42 eV, which makes the least direct gap 3.18 eV, as in HSE06. That is also its band gap.", "The transition across r²SCAN+rVV10's least direct gap, at the zone-boundary point k = (0.5, 0, 0.5), is allowed: its Kane energy 2|p|²/m is 2.14 eV, as a mean over polarisations.", "Some polarisation reaches 1 per μm at 3.18 eV, and at 3.47 eV all of them do, a spread of 0.30 eV. The first polarisation lies at 37° from b and the last at 45° from a, 89° apart.", "Up to 10 eV, the mean ε₂, smoothed by 0.1 eV, has peaks of 4.9 at 4.9 eV and 5.2 at 5.7 eV.", "Sunlight (AM1.5G) offers 1.1 mA/cm² above the band gap of 3.18 eV, of which a film 500 nm thick on a mirror, with no reflection at its front, absorbs 1.1. With only the radiative loss of a perfect absorber with that gap, a film's efficiency would be 2.9%.", "Spin–orbit coupling, which is left out, narrows the least direct gap by 0.11 eV, and may move the onsets by as much.", "The remaining notes are on the crystal's structure and ground state.", "The crystal's relaxation moved far from the starting structure."]}, "run_times": {"this_property": ["HSE06 single point with band energies (10 atoms, 36 k-points, bands at 6 k-points): 15 s on 16 vCPUs (AMD EPYC).", "r²SCAN+rVV10 single point with independent-particle optics (10 atoms, 60 k-points, 105 bands, k·p interpolation between the k-points): 2.4 min on 4 vCPUs (Intel Xeon).", "r²SCAN+rVV10 single point with independent-particle optics (10 atoms, 60 k-points, 1 k-point for the optics, 24 empty bands): 96 s on 4 vCPUs (Intel Xeon).", "Together these used 20 vCPU-minutes."]}}